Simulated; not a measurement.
{"formula": "Sc2Ir5Ge", "space_group": "Pbam", "property": "barrier to an atom's migration", "of": {"atom": "Ir", "mechanism": "vacancy", "path": "the easiest"}, "method": {"name": "r²SCAN in a supercell, on paths from nudged elastic bands in the learned potential PET-MAD", "program": "The DFT code, with UPET 0.3.1 and ASE 3.30 for the paths", "known_error": ""}, "notes": ["The barrier is the least energy, above the lowest form of one isolated vacancy, at which the hops that were found join into an endless path. The energy to make the vacancy, its binding to other defects, and zero-point motion are left out.", "The supercell has 64 atoms and repeats every 9.7 Å, with the crystal's lattice held. The vacancy is neutral, since the crystal is a metal.", "The potential's own figures and the size corrections come from structures that the learned potential PET-MAD relaxed and DFT didn't. The potential was trained on r²SCAN.", "Only hops between Ir's own sites were tried, though in an alloy a path through another element's may be lower.", "Each energy has its own size correction, for the strain between the defect and its periodic copies, which the potential finds in a cell of 256 atoms.", "An element's sites are numbered in the order in which the structure lists them.", "The search follows a limited number of forms and hops, and can miss a lower path.", "Fixed settings of the search for hops, unless a run says otherwise: BFGS relaxes the defect's forms to 0.015 eV/Å or for 150 steps, whichever comes first. Each hop is first relaxed halfway along, in up to 5 of the roomiest ways past the atoms in between. Only hops that may bear on a barrier, and a few more, get a band, by one of those ways. Another way gets one only if its middle lies below that band's top, so a lower way can be missed. A band starts with 5 to 9 images between its ends, and has springs of 1 eV/Å² and the improved tangent. FIRE moves it to 0.3 eV/Å or for 25 steps, and then, with its top image climbing and looser limits for the others, to 0.04 eV/Å or for 80 steps. A band that passes a resting place is split there. A top image that hasn't settled is then moved on its own, by BFGS. A hop is given up if its ends relax to other places, if over 0.12 eV/Å is left on its top image, or if an atom jumps over 2.2 Å between images. In a larger cell BFGS relaxes each form and saddle to 0.01 eV/Å or for 110 steps, with a saddle kept from moving along its unstable mode, or along its band if none is found. It counts as lost there if its fastest atom's distance to one of its 4 nearest neighbours changes by over 0.3 Å. Any band still running 120 minutes into the search is stopped, and so is any relaxation at 180 minutes.", "Fixed settings of the denser bands in PET-MAD: up to 12 hops that still have no saddle, and may decide the easiest path or the barrier that was asked for, get such bands from two starts, and keep the lower. Those have 7 to 35 images between their ends, whatever number the run has set, and springs of 5 eV/Å². FIRE moves them whole for up to 250 steps, and only then do their top images climb, by BFGS. They are given up 220 minutes into the search, and in this potential the search's other two limits on time are 180 minutes longer than usual.", "Fixed settings of DFT's correction of a hop: it takes up to 10 quasi-Newton steps, which start from the potential's force constants and move no atom over 0.2 Å. They end once the next is predicted to change the energy by under 0.02 eV, or 0.06 after the last that is allowed, and that change is added. A saddle whose first forces reach 0.15 eV/Å (rms) is also tested by a step off it, if any step is left.", "The values leave out spin–orbit coupling."], "structure": {"cell": {"a": 5.474, "b": 10.911, "c": 4.029}, "sites": [["Sc", "4g", 0.1933, 0.1384, 0], ["Ir", "2b", 0, 0, 0.5], ["Ir", "4g", 0.1941, 0.3897, 0], ["Ir", "4h", 0.0559, 0.7545, 0.5], ["Ge", "2d", 0, 0.5, 0.5]], "relaxed_in": "r²SCAN", "starting_structure": "a guess, made by putting other elements into another crystal's structure, and relaxing or resizing it with learned potentials"}, "values": {"barrier_eV": 2.18, "path_crosses_the_crystal": "along c", "hops_calculated_in_DFT": [{"between": "Ir1 and Ir2", "length_Å": 2.88, "saddle_above_the_lowest_form_eV": 2.18}], "neighbours_of_the_moving_atom": {"at_the_limiting_saddle": "1 Ge at 2.35 Å and 3 Ir at 2.51 to 2.79 Å", "nearest_other_atom_there": "Sc at 2.69 Å", "nearest_Ge_there_had_they_not_moved": "1.80 Å", "nearest_Ge_when_it_is_on_its_lattice_site": "2 at 2.58 Å"}, "size_correction_in_the_barrier_eV": -0.01, "by_the_learned_potential_alone": {"barrier_eV": 1.87, "energies_along_the_limiting_hop_without_size_correction_eV": [0.0, 0.62, 1.49, 1.89, 1.73, 1.07, 0.51], "limiting_hop_bows_by_Å": 0.5}}, "ground_state": {"method": "r²SCAN", "program": "dft", "energy_above_hull_meV_per_atom": 0, "magnetic_order": "none"}, "notes_on_the_results": {"notes": ["As the potential relaxes it, without DFT, the vacancy is lowest at Ir1. It is 0.45 eV higher at Ir2 and 0.55 eV higher at Ir3.", "On the potential's vacancy and saddle, r²SCAN found forces of 0.14 eV/Å (rms). Relaxing them in r²SCAN moved atoms by up to 0.06 Å. That took 1 step for the vacancy and 1 step for the saddle.", "Of 13 candidate hops, the potential has a finished band for 6. The search dropped 6 of the 13 beforehand, for lying over about 5 eV halfway or for sliding to another resting place. With no correction for the cell's size, it has the limiting hop's top at 1.89 eV. The lowest hops that this calculation left to the potential are one from Ir1 to Ir3, of 2.70 Å in the ab plane, with its top at 1.71 eV; one from Ir3 to Ir3, of 2.74 Å along a, at 2.33 eV; one from Ir2 to Ir3, of 2.90 Å, at 2.33 eV. Those with no finished band include one from Ir2 to Ir2, of 4.03 Å along c, whose roughly relaxed middle lies at 3.10 eV.", "Joining hops into one network in all three directions takes 2.47 eV, by a calculation that rests partly on structures which only the potential relaxed.", "In the supercell the potential has 1.89 eV for the saddle that limits its own easiest path, and on the same structures, with no atom moved, a second potential, PET-OMat, has 2.14 eV."]}, "run_times": {"this_property": ["The learned potential PET-MAD, relaxations and nudged elastic bands for a vacancy's hops, then single points of the smaller cell in PET-OMat (63 atoms, at least 6 paths, minima and saddles relaxed again with 255 atoms): 9.5 min on 16 vCPUs (AMD EPYC).", "The learned potential PET-MAD, finite-difference Hessian to precondition DFT's steps, 2 runs (63 atoms): 59 to 60 s each on 4 vCPUs (AMD EPYC).", "r²SCAN single point, 5 runs (63 atoms, 60 k-points): 45 s to 3.4 min each on 16 vCPUs, summing to 11 min.", "Together these used 5.5 vCPU-hours."]}}